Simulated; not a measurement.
{"formula": "MgSnAsP", "space_group": "I2_12_12_1", "property": "self-trapping of a carrier as a small polaron", "of": {"carrier": "electron"}, "method": {"name": "r²SCAN+rVV10 supercell at one k-point, searched from several distortions in PBEsol, with the carrier's self-interaction avoided by taking its energy from an orbital of the distorted, neutral cell and its forces from a run with a twentieth of it, and corrected for the cell's size", "program": "VASP 6.6.1, with our DFT code for the permittivities, and pydefect 0.10.1 for the correction", "known_error": "In 34 cases in oxides and halides, of which only three were free holes, it agreed with measurement on whether a carrier traps itself."}, "notes": ["A starting distortion around a single atom was calculated for Sn, and for no other element.", "The values leave out spin–orbit coupling.", "The remaining notes are on the crystal's structure and ground state.", "The gap in r²SCAN+rVV10 is typically 20 to 30% too narrow, by our tests."], "structure": {"cell": {"a": 5.934, "b": 6.011, "c": 11.674}, "sites": [["Mg", "4c", 0, 0.25, 0.1169], ["Sn", "4c", 0, 0.25, 0.6235], ["As", "4a", 0.7562, 0, 0.25], ["P", "4b", 0.25, 0.9916, 0]], "relaxed_in": "r²SCAN+rVV10", "starting_structure": "a calculated one from the Open Quantum Materials Database"}, "values": {"trapping_energy_eV": 0.0}, "ground_state": {"method": "r²SCAN+rVV10", "program": "our DFT code", "energy_above_hull_meV_per_atom": 3, "magnetic_order": "none"}, "notes_on_the_results": {"notes": ["The supercell has 48 atoms, and its images lie 11.1 Å apart. In that cell, at one mean-value k-point, away from Γ, VASP relaxed two starting distortions with PBEsol, in which none bound the electron, and then the likeliest of them with r²SCAN+rVV10. In r²SCAN+rVV10, at that k-point, the undistorted cell's lowest empty orbital is 35% on P, 31% on Sn and 29% on As, counting only what lies within spheres about the atoms, which would miss much of it if it is s-like.", "No self-trapped electron was found. Held on and around one Sn (one with 2 As and 2 P neighbours), it costs 0.60 eV more than a free electron at the conduction-band bottom, and is on the verge of spreading out. So the trapping energy is given as 0. A large polaron, wider than the cell, isn't ruled out."]}, "run_times": {"this_property": ["Our DFT code, r²SCAN single point, 2 runs (8 atoms): 4 s (48 k-points) and 14 s (200 k-points) on 4 vCPUs.", "Our DFT code, r²SCAN single point with band energies, 2 runs (8 atoms, 48 k-points): 14 s (bands at 19 k-points) and 22 s (bands at 76 k-points) on 4 vCPUs.", "Our DFT code, r²SCAN DFPT Γ-point phonons, permittivity and Born charges with their ground state (8 atoms, 135 k-points, 540-point k-mesh for the density and further k-points of its own for the field's response): 82 s on 16 vCPUs (AMD EPYC).", "pydefect, finite-size charge corrections, 2 runs: 3 s each on 4 vCPUs (AMD EPYC)."]}}